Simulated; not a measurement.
{"formula": "Li2Sr8B20O36(B2O5)(OH)2", "space_group": "P-1", "property": "orbital make-up of the electronic states", "method": {"name": "r²SCAN, with Löwdin's projections of the states", "program": "our DFT code", "known_error": "In our tests on 61 crystals, our DFT code and VASP agreed within 0.05 eV on a centre and 1 point on a share nine times in ten, but another choice of orbitals often changes a share by 10 to 60% of itself, and typically moves a centre by 0.1 eV, or by 0.3 for an early metal's d and 0.7 for a metal's p."}, "notes": ["Our DFT code projects the states on free atoms' orbitals, made orthogonal by Löwdin's method, and our own script averages over energy, so counts and shares are approximate.", "A shell's centre is the mean energy of the middle 80% of its filled states, over all its element's atoms, and its marks are the means around their 10% and 90% points. Its count includes its share of the bonds, so a formally empty shell has one too.", "What a shell has below the lowest energy that is counted, as in the 2s bands of N, O and F, is left out, so its count can be short.", "Energies are from the valence-band top, and states are counted down to −12 eV. A shell may have gaps between its marks, so its centre is a mean and needn't be a level. Weight in a distant band can pull a mark far out, and the centre too.", "The shares of the highest filled and the lowest empty state are means over any states that are degenerate with them. Those within 0.3 eV can differ, since a flatter band nearby can outweigh that state.", "The empty d shell of Sr is projected on for the shares, and not for the counts.", "The d shell of Sr is wide enough to take in part of the neighbours' states, so its weight in the filled states can be too high.", "The remaining notes are on the crystal's structure and ground state.", "The gap in r²SCAN is typically 20 to 30% too narrow, by our tests."], "caution": "Some of these results are doubtful; see the notes after them.", "structure": {"cell": {"a": 6.483, "b": 8.463, "c": 14.874, "alpha": 101.26, "beta": 93.97, "gamma": 90.54}, "sites": [["Li", "2i", 0.3527, 0.6848, 0.974], ["Sr", "2i", 0.0405, 0.5989, 0.7681], ["Sr", "2i", 0.1195, 0.0727, 0.7202], ["Sr", "2i", 0.3556, 0.0251, 0.1186], ["Sr", "2i", 0.4874, 0.619, 0.3954], ["H", "2i", 0.431, 0.0114, 0.5604], ["B", "2i", 0.0394, 0.6806, 0.0775], ["B", "2i", 0.0601, 0.3193, 0.5614], ["B", "2i", 0.1207, 0.9327, 0.9253], ["B", "2i", 0.1585, 0.2355, 0.3965], ["B", "2i", 0.2081, 0.7073, 0.5639], ["B", "2i", 0.2358, 0.3441, 0.0412], ["B", "2i", 0.3237, 0.3528, 0.8792], ["B", "2i", 0.3605, 0.7328, 0.1966], ["B", "2i", 0.3686, 0.9916, 0.3268], ["B", "2i", 0.464, 0.4469, 0.19], ["B", "2i", 0.4724, 0.2752, 0.3198], ["O", "1a", 0, 0, 0], ["O", "2i", 0.0247, 0.3431, 0.0164], ["O", "2i", 0.0274, 0.9106, 0.8393], ["O", "2i", 0.0714, 0.7517, 0.6288], ["O", "2i", 0.0964, 0.3232, 0.8575], ["O", "2i", 0.1198, 0.3447, 0.6504], ["O", "2i", 0.1506, 0.6939, 0.4709], ["O", "2i", 0.1997, 0.3102, 0.495], ["O", "2i", 0.206, 0.0671, 0.3808], ["O", "2i", 0.2439, 0.7076, 0.0989], ["O", "2i", 0.2625, 0.3259, 0.3385], ["O", "2i", 0.2692, 0.866, 0.2539], ["O", "2i", 0.2976, 0.335, 0.1296], ["O", "2i", 0.3188, 0.896, 0.9474], ["O", "2i", 0.3489, 0.5863, 0.2318], ["O", "2i", 0.372, 0.5136, 0.865], ["O", "2i", 0.3727, 0.343, 0.9771], ["O", "2i", 0.4081, 0.6751, 0.5837], ["O", "2i", 0.4281, 0.2266, 0.8212], ["O", "2i", 0.4378, 0.6319, 0.7403], ["O", "2i", 0.4768, 0.0879, 0.6151], ["O", "2i", 0.489, 0.1049, 0.2866]], "relaxed_in": "r²SCAN", "starting_structure": "a calculated one from the Materials Project"}, "values": {"filled_shells": {"H 1s": {"electrons_per_atom": 0.3, "centre_eV": -6.98, "lower_mark_eV": -8.5, "upper_mark_eV": -4.1}, "B 2p": {"electrons_per_atom": 1.1, "centre_eV": -5.89, "lower_mark_eV": -8.4, "upper_mark_eV": -3.0}, "O 2p": {"electrons_per_atom": 5.0, "centre_eV": -3.62, "lower_mark_eV": -7.9, "upper_mark_eV": -1.1}}, "shares_within_0.3_eV_of_the_valence_band_top_percent": {"O 2p": 95, "Sr 4d": 3, "the rest": 2}, "shares_within_0.3_eV_of_the_conduction_band_bottom_percent": {"Sr 4d": 16, "H 1s": 11, "O 2p": 9, "B 2p": 5, "the rest": 59}, "shares_of_the_highest_filled_state_percent": {"O 2p": 96, "Sr 4d": 3, "the rest": 2}, "shares_of_the_lowest_empty_state_percent": {"Sr 4d": 14, "H 1s": 10, "O 2p": 6, "B 2p": 3, "the rest": 67}}, "ground_state": {"method": "r²SCAN", "program": "our DFT code", "energy_above_hull_meV_per_atom": 0, "magnetic_order": "none"}, "notes_on_the_results": {"notes": ["The rest of the states lies in shells that aren't named, such as most elements' outer s, or in no orbital, as between the atoms. At the conduction-band bottom it is so large that the named shells are a poor description. Most metals' empty p shells aren't projected on, so their neighbours' counts and shares take in part of that weight."]}, "run_times": {"this_property": ["Our DFT code, r²SCAN single point with density of states, 2 runs (77 atoms, 36 k-points, 252-point k-mesh for the density of states): 9.1 to 9.3 min each on 16 vCPUs (AMD EPYC).", "Of these, the runs added for the analysis of the shells (methods run: r²SCAN) used 2.4 vCPU-hours.", "Of these, the runs added for the analysis of the band edges (methods run: r²SCAN) used 2.5 vCPU-hours.", "A calculation may also rest on runs that weren't added for it."]}}